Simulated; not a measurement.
{"formula": "Ge7Si25", "space_group": "P1", "property": "point defect", "of": {"defect": "interstitial H"}, "method": {"name": "HSE06 supercell at one k-point, with the atoms held where r²SCAN left them after a search in PBEsol, and corrected for its size", "program": "VASP 6.6.1, with our DFT code for the band gap and the permittivities, and pydefect 0.10.1 for the correction", "known_error": "Hydrogen's levels were 0.09 eV from measured ones on average in eight semiconductors."}, "notes": ["Only its likeliest places were calculated, so a lower one may have been missed. Only the nearest neighbours are listed, so longer bonds may be left out."], "values": {"host_band_gap_eV": 1.06, "stable_charges": [1, -1], "transition_levels": [{"charges": "+1/-1", "above_valence_band_eV": 0.61, "below_conduction_band_eV": 0.45}]}, "structure": {"cell": {"a": 6.721, "b": 6.722, "c": 15.523, "alpha": 90, "beta": 90, "gamma": 70.53}, "sites": [["Ge", "1a", 0, 0, 0], ["Ge", "1a", 0.0003, 0.5004, 0.1248], ["Ge", "1a", 0.3725, 0.873, 0.7513], ["Ge", "1a", 0.3789, 0.8723, 0.2521], ["Ge", "1a", 0.8712, 0.3775, 0.2544], ["Ge", "1a", 0.8729, 0.3722, 0.751], ["Ge", "1a", 0.9951, 0.9949, 0.2534], ["Si", "1a", -0.0001, 0.4999, 0.3804], ["Si", "1a", -0.0005, 0.4994, 0.625], ["Si", "1a", -0.0003, 0.4998, 0.8767], ["Si", "1a", 0.3733, 0.3736, 0.3782], ["Si", "1a", 0.373, 0.3732, 0.6259], ["Si", "1a", 0.3732, 0.3735, 0.8771], ["Si", "1a", 0.3729, 0.8734, 0.5022], ["Si", "1a", 0.3786, 0.8727, 0.0012], ["Si", "1a", 0.3792, 0.3729, 0.1258], ["Si", "1a", 0.4953, 0.4953, 0.2525], ["Si", "1a", 0.4949, 0.4948, 0.7514], ["Si", "1a", 0.5003, 0.0002, 0.1249], ["Si", "1a", 0.4998, -0.0002, 0.3795], ["Si", "1a", 0.4995, -0.0004, 0.625], ["Si", "1a", 0.4999, -0.0003, 0.8775], ["Si", "1a", 0.5, 0.4998, 0.0009], ["Si", "1a", 0.4995, 0.4995, 0.5021], ["Si", "1a", 0.8705, 0.8768, 0.1257], ["Si", "1a", 0.8716, 0.3773, 0.9991], ["Si", "1a", 0.8722, 0.8719, 0.3808], ["Si", "1a", 0.8722, 0.8718, 0.8747], ["Si", "1a", 0.8733, 0.3726, 0.5026], ["Si", "1a", 0.8728, 0.8726, 0.6259], ["Si", "1a", 0.9948, 0.9947, 0.7506], ["Si", "1a", 0.9995, 0.9994, 0.503]], "relaxed_in": "r²SCAN", "starting_structure": "a calculated one from the Open Quantum Materials Database"}, "ground_state": {"method": "r²SCAN", "program": "our DFT code", "energy_above_hull_meV_per_atom": 6, "magnetic_order": "none"}, "notes_on_the_results": {"notes": ["Charges from +1 to −1 were calculated, in a supercell of 96 atoms whose images lie 11.0 Å apart. There, at one mean-value k-point, away from Γ, VASP relaxed 14 defect structures with PBEsol, and then, with r²SCAN, the best at each charge that the defect held. A relaxation stops, often at its first step in the second functional, once it is predicted to gain under 4 meV more in the first or 8 meV in the second, and that gain is counted. One that runs out of steps may have up to 50 meV left. The size correction (after Kumagai and Oba) uses a static permittivity of 12.3.", "VASP then ran HSE06 on three of the defect's structures and on the perfect cell, with the atoms held. Those are the states that were stable in r²SCAN or might become so, and the hybrid hasn't tested any other charge. The valence-band top is the perfect cell's highest level, moved by r²SCAN's step from its k-point to the true top, and the gap of 1.1 eV is HSE06's by our DFT code.", "As the Fermi level rises through the gap, the defect's charge goes from +1 to −1. (+1/−1) lies 0.61 eV above the valence-band top and 0.45 eV below the conduction-band bottom. It takes more than one electron at once (negative U), and there the charge 0 lies 0.31 eV higher.", "Counting from the valence-band top, the study from r²SCAN's energies, in the same gap, has (+1/−1) at 0.62 eV.", "At a charge of +1, it has 1 Si at 1.55 Å and 1 Ge at 1.66 Å. At a charge of −1, it has 1 Si at 1.65 Å.", "The remaining notes are on the crystal's structure and ground state.", "At its size, the gap in r²SCAN is typically 20 to 40% too narrow, by our tests, and can be under half the real one."]}, "run_times": {"this_property": ["Our DFT code, r²SCAN single point (32 atoms, 18 k-points): 12 s on 16 vCPUs (AMD EPYC).", "Our DFT code, HSE06 single point with band energies (32 atoms, 18 k-points, bands at 4 k-points): 5.1 min on 32 vCPUs (AMD EPYC).", "Our DFT code, r²SCAN single point with band energies (32 atoms, 40 k-points, bands at 4 k-points): 24 s on 16 vCPUs (AMD EPYC).", "Our DFT code, r²SCAN DFPT Γ-point phonons, permittivity and Born charges with their ground state (32 atoms, 32 k-points, 147-point k-mesh for the density and further k-points of its own for the field's response): 22 min on 16 vCPUs (AMD EPYC).", "pydefect, finite-size charge corrections, 16 runs: 2 to 4 s each on 4 vCPUs (AMD EPYC), summing to 40 s.", "Its runs, timed or not, include those on the perfect crystal, and the semilocal search for the defect's structures."]}}